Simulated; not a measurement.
{"series": "Core levels of the products of the adsorption of the compounds MCl4 on Ge(100)-(2×1), with one OH and one H on each dimer, and every OH on the same side of the row", "what_changes": "the central atom M", "about": "These values are gathered from the members' own records, and the series may have further members that aren't given here. A pair of members is compared in the methods that have both. The methods disagree on it if two put it in opposite orders, each by more than any stated margin, and it's otherwise too close to tell if one is within that margin. Signs are counted likewise. A percentage is null where the mean size is within the margin. Agreement between methods doesn't show that they're right.", "quantities": [{"quantity": "shift of the named atom's line from the free molecule's, in eV", "methods_and_checks": ["Plane-wave PAW DFT in VASP 6.6.1, as the difference of total energies with and without a core hole, corrected on a surface for the hole's periodic images. Each functional takes the same structure, which r²SCAN+rVV10 in our DFT code relaxed, mostly from a learned potential's proposal. Each element's binding energies are tied to one measured line, so the functionals' agreement on their size shows little, and it's their changes between members that test them. The runs have a frozen core, and on our test molecules r²SCAN's 2p shifts of Al, Si, P and S were on average 6 to 7% larger than all-electron PySCF's, by up to 0.6 eV, and some metals' were off by as large a share or more. A small shift whose initial- and final-state parts nearly cancel can be off by a larger one. A member with unlike atoms of an element gives the sort that its note names. Unless the quantity names an element, that atom can be of another element from one member to the next, as the one that binds comes first. Outside metals each face has its own zero, its vacuum level, so a change of binding energy between faces includes that of their potentials, and spectra wouldn't show it as it stands. Members can differ in their site and coverage, and their own records have the known errors."], "members": [{"member": "ZrCl4", "note": "3d5/2 of Zr in Cl3Zr, bonded to 3 Cl, and to 2 O of the surface; counted from free ZrCl4's Zr bonded to 4 Cl; its own record has a doubt; its sort is unchecked against measurements. Its energy was slow to settle, probably as electrons drifted into a level that the hole pulls down, so every functional's value may include some or all of that transfer.", "r²SCAN": -2.51, "HSE06": -2.46, "PBEsol": -2.53}, {"member": "HfCl4", "note": "4f7/2 of Hf in Cl3Hf, bonded to 3 Cl, and to 2 O of the surface; counted from free HfCl4's Hf bonded to 4 Cl; its own record has a doubt; its sort is unchecked against measurements. Its energy was slow to settle, probably as electrons drifted into a level that the hole pulls down, so every functional's value may include some or all of that transfer.", "r²SCAN": -2.52, "HSE06": -2.5, "PBEsol": -2.55}], "agreement": {"margin": 0.1, "all methods": {"on_each_member's_sign": {"agree": 2, "disagree": 0}, "on_each_pair's_order": {"agree": 0, "disagree": 0, "too_close_to_tell": 1}}, "HSE06 against r²SCAN": {"on_each_member's_sign": {"agree": 2, "disagree": 0}, "on_each_pair's_order": {"agree": 0, "disagree": 0, "too_close_to_tell": 1}, "mean_difference": 0.035, "mean_absolute_difference_as_percent_of_the_mean_size": 1.4, "mean_absolute_difference_in_changes_between_members_as_percent_of_their_mean_size": null}, "PBEsol against r²SCAN": {"on_each_member's_sign": {"agree": 2, "disagree": 0}, "on_each_pair's_order": {"agree": 0, "disagree": 0, "too_close_to_tell": 1}, "mean_difference": -0.025, "mean_absolute_difference_as_percent_of_the_mean_size": 1.0, "mean_absolute_difference_in_changes_between_members_as_percent_of_their_mean_size": null}}}, {"quantity": "Cl 2p3/2 binding energy from the clean face's vacuum level, in eV", "methods_and_checks": ["Plane-wave PAW DFT in VASP 6.6.1, as the difference of total energies with and without a core hole, corrected on a surface for the hole's periodic images. Each functional takes the same structure, which r²SCAN+rVV10 in our DFT code relaxed, mostly from a learned potential's proposal. Each element's binding energies are tied to one measured line, so the functionals' agreement on their size shows little, and it's their changes between members that test them. The runs have a frozen core, and on our test molecules r²SCAN's 2p shifts of Al, Si, P and S were on average 6 to 7% larger than all-electron PySCF's, by up to 0.6 eV, and some metals' were off by as large a share or more. A small shift whose initial- and final-state parts nearly cancel can be off by a larger one. A member with unlike atoms of an element gives the sort that its note names. Unless the quantity names an element, that atom can be of another element from one member to the next, as the one that binds comes first. Outside metals each face has its own zero, its vacuum level, so a change of binding energy between faces includes that of their potentials, and spectra wouldn't show it as it stands. Members can differ in their site and coverage, and their own records have the known errors."], "members": [{"member": "ZrCl4", "note": "2p3/2 of Cl, bonded to Ge of the surface; its sort is unchecked against measurements", "r²SCAN": 203.43, "HSE06": 203.43, "PBEsol": 203.4}, {"member": "HfCl4", "note": "2p3/2 of Cl, bonded to Ge of the surface; its sort is unchecked against measurements", "r²SCAN": 203.43, "HSE06": 203.44, "PBEsol": 203.41}], "agreement": {"margin": 0.1, "all methods": {"on_each_member's_sign": {"agree": 2, "disagree": 0}, "on_each_pair's_order": {"agree": 0, "disagree": 0, "too_close_to_tell": 1}}, "HSE06 against r²SCAN": {"on_each_member's_sign": {"agree": 2, "disagree": 0}, "on_each_pair's_order": {"agree": 0, "disagree": 0, "too_close_to_tell": 1}, "mean_difference": 0.005, "mean_absolute_difference_as_percent_of_the_mean_size": 0.0, "mean_absolute_difference_in_changes_between_members_as_percent_of_their_mean_size": null}, "PBEsol against r²SCAN": {"on_each_member's_sign": {"agree": 2, "disagree": 0}, "on_each_pair's_order": {"agree": 0, "disagree": 0, "too_close_to_tell": 1}, "mean_difference": -0.025, "mean_absolute_difference_as_percent_of_the_mean_size": 0.0, "mean_absolute_difference_in_changes_between_members_as_percent_of_their_mean_size": null}}}, {"quantity": "shift from the substrate's own line, of a surface atom that the species has changed, in eV", "methods_and_checks": ["Plane-wave PAW DFT in VASP 6.6.1, as the difference of total energies with and without a core hole, corrected on a surface for the hole's periodic images. Each functional takes the same structure, which r²SCAN+rVV10 in our DFT code relaxed, mostly from a learned potential's proposal. Each element's binding energies are tied to one measured line, so the functionals' agreement on their size shows little, and it's their changes between members that test them. The runs have a frozen core, and on our test molecules r²SCAN's 2p shifts of Al, Si, P and S were on average 6 to 7% larger than all-electron PySCF's, by up to 0.6 eV, and some metals' were off by as large a share or more. A small shift whose initial- and final-state parts nearly cancel can be off by a larger one. A member with unlike atoms of an element gives the sort that its note names. Unless the quantity names an element, that atom can be of another element from one member to the next, as the one that binds comes first. Outside metals each face has its own zero, its vacuum level, so a change of binding energy between faces includes that of their potentials, and spectra wouldn't show it as it stands. Members can differ in their site and coverage, and their own records have the known errors."], "members": [{"member": "ZrCl4", "note": "3d5/2 of surface Ge bonded to 3 Ge, and to Cl of the species; its sort is unchecked against measurements", "r²SCAN": 0.63, "HSE06": 0.65, "PBEsol": 0.57}, {"member": "HfCl4", "note": "3d5/2 of surface Ge bonded to 3 Ge, and to Cl of the species; its sort is unchecked against measurements", "r²SCAN": 0.65, "HSE06": 0.66, "PBEsol": 0.58}], "agreement": {"margin": 0.1, "all methods": {"on_each_member's_sign": {"agree": 2, "disagree": 0}, "on_each_pair's_order": {"agree": 0, "disagree": 0, "too_close_to_tell": 1}}, "HSE06 against r²SCAN": {"on_each_member's_sign": {"agree": 2, "disagree": 0}, "on_each_pair's_order": {"agree": 0, "disagree": 0, "too_close_to_tell": 1}, "mean_difference": 0.015, "mean_absolute_difference_as_percent_of_the_mean_size": 2.3, "mean_absolute_difference_in_changes_between_members_as_percent_of_their_mean_size": null}, "PBEsol against r²SCAN": {"on_each_member's_sign": {"agree": 2, "disagree": 0}, "on_each_pair's_order": {"agree": 0, "disagree": 0, "too_close_to_tell": 1}, "mean_difference": -0.065, "mean_absolute_difference_as_percent_of_the_mean_size": 10.2, "mean_absolute_difference_in_changes_between_members_as_percent_of_their_mean_size": null}}}]}